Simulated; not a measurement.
{"material": "amorphous SiO₂/largely crystalline HfO₂ with an oxide layer of 50% B and 50% Ba, at 10.9×10¹⁴ cations/cm²", "family": "thinner and thicker dipole layers between amorphous silica and largely crystalline hafnia", "design": {"dopant": "B", "codopant": "Ba", "share": 50, "cations": 12}, "added_cations_1e14_per_cm2": {"B": 5.44, "Ba": 5.44}, "method": "Learned potentials made this structure. NEP89 quenched the two films, and PET-MAD relaxed them, and then, with every mass set to 25 u, melted the middle of the stack at 5000 K, held it at 3200 K for 4.5 ps, cooled it to 1400 K in 9 ps and then to 100 K, and relaxed it. r²SCAN at 500 eV (PAW, Γ point, dipole correction) then relaxed it for up to 12 steps, towards 0.12 eV/Å. Atoms tagged 0 stayed where the potentials put them, and those tagged 2 moved as one body. The undoped stacks' and crystalline oxides' values were calculated beforehand in the DFT code, with the same PAW files. A threshold shift is the vacuum step of a blank, which is the same stack with a layer of HfO₂, less this stack's. The blank's layer has as many cations as this one. What HSE06 adds to the blank is taken from a blank with eight. No cell was tested for whether bonds still join the silica to the hafnia.", "check_against_measurements": "At this dose the method failed its check. With La, Al and Y, mean shifts from the blank were 0.37 V off, where predicting no shift gives 0.29, though the three came out in the measured order. From the stack with no layer, which wasn't the check's zero, they were 0.20 V off. The measured values were interpolated or scaled from other doses, and the other elements and quantities are unchecked at this one. No measured shift was compared for B. No measured shift was compared for Ba.", "limits": "There is no silicon channel, gate metal or fixed charge, and the layer was put at the interface by hand. The potentials have no explicit long-range electrostatics. PET-MAD's energies favour large dipoles more than r²SCAN's do, so it probably exaggerates differences between layers. The slab's free faces can set its gap. The melt's height is fixed by an assumed volume for each oxide, which the added thickness mostly repeats.", "note": "This is one small glass. Its step scatters from glass to glass by 0.6 to 1.2 V, depending on the layer, so only the mean of many is a prediction. A state's shares are as the DFT code divides it among the atoms, and another division would give other shares.", "zero_of_the_shifts": "The blank only adds HfO₂ to HfO₂, which should shift nothing, yet its vacuum step lies 0.41 ± 0.05 V from that of the stack with no layer, for an unknown cause. So the zero of these shifts is unsure by about that much, and those from the blank were mostly more negative than the measured ones.", "threshold_shift_of_all_cells_V": {"mean": -1.171, "standard_error": 0.091, "cells": 126, "mean_from_the_stack_with_no_layer": -0.758}, "r2SCAN": {"vacuum_step_hafnia_less_silica_eV": -0.362, "slab_gap_eV": 4.024, "highest_filled_state_shares": {"O": 0.94, "Si": 0.0, "Hf": 0.01, "Ba": 0.02, "B": 0.03}, "lowest_empty_state_shares": {"O": 0.65, "Si": 0.2, "Hf": 0.04, "Ba": 0.09, "B": 0.02}, "threshold_shift_V": -1.917, "largest_force_left_eV_per_angstrom": 0.1, "dopants": {"B": {"effective_coordination_number": 2.78, "oxygen_bond_angstrom": 1.356, "share_of_its_oxygens_on_Si": 0.0, "share_of_its_oxygens_on_Hf": 0.36}, "Ba": {"effective_coordination_number": 5.47, "oxygen_bond_angstrom": 2.703, "share_of_its_oxygens_on_Si": 0.29, "share_of_its_oxygens_on_Hf": 0.33}}, "Si_O_Si_bridges": 46, "oxygens_on_one_Si": 4, "O_O_bonds": 0}, "structure_from_the_learned_potentials": {"cell_angstrom": [10.5, 10.5, 31.0], "elements": "O O O Si O O Si O O Si Si Si O O Si Si O Si O Si O Si Si Si O O Si O Si O O O Si Si O O Si O O Si O O Si O O O O O O O O O O Si O Si Si O O Si O O O O O O O O Si O O O O Hf Hf O O O O O O O O Hf Hf O O Hf O O O Hf O O O O Hf Hf O O O O Hf O Hf O O O Hf O Hf Hf O O O O O Hf Hf Hf O O O Hf Hf O O Hf O Hf O O O Hf O Hf O O O O Hf O Hf O Ba B O O O B O O B B Ba O O B Ba O O Ba O Ba Ba O O B O O O", "tags": "011011110011110001000010000011011101011110111101000011001110011110001010212112212221211212111111112222111222212212111221122122111222221121122211111111111111111111111111111", "positions_angstrom": [[9.99, 1.163, 5.601], [6.728, 1.402, 11.068], [4.303, 9.105, 13.132], [6.334, 0.602, 7.391], [10.078, 8.274, 9.571], [7.571, 5.377, 12.844], [6.294, 4.617, 13.531], [0.352, 9.204, 11.697], [8.33, 4.993, 8.094], [7.31, 4.896, 9.358], [10.439, 1.681, 9.458], [4.111, 8.543, 9.982], [8.22, 9.686, 10.953], [0.32, 2.804, 10.537], [10.016, 8.405, 7.982], [2.273, 7.023, 7.211], [2.165, 5.665, 6.313], [7.362, 6.62, 11.851], [5.89, 4.426, 8.677], [10.462, 2.546, 6.39], [2.137, 4.033, 8.383], [7.879, 7.685, 6.168], [3.745, 4.187, 11.998], [8.198, 4.75, 6.477], [9.816, 9.944, 7.481], [5.176, 10.099, 6.839], [4.969, 8.501, 7.061], [7.59, 0.715, 6.373], [5.72, 2.153, 12.066], [6.973, 6.2, 10.305], [8.616, 7.689, 7.605], [4.598, 2.984, 11.245], [9.994, 4.196, 10.884], [9.449, 8.645, 11.006], [2.608, 6.528, 8.736], [8.419, 4.114, 10.347], [9.007, 10.452, 6.156], [5.012, 5.086, 12.569], [2.951, 4.96, 10.801], [7.651, 0.478, 10.151], [2.499, 0.117, 11.932], [3.49, 7.952, 6.617], [4.549, 7.49, 12.717], [8.842, 7.381, 11.816], [8.921, 1.327, 9.743], [4.85, 1.035, 12.857], [8.546, 9.016, 5.404], [10.15, 4.312, 12.448], [6.987, 0.029, 8.756], [0.841, 7.789, 7.26], [8.214, 6.169, 5.634], [1.482, 3.083, 6.03], [4.145, 7.406, 11.115], [4.126, 10.326, 12.121], [6.249, 7.796, 6.323], [5.566, 3.624, 7.278], [2.014, 5.194, 9.524], [6.222, 7.511, 12.612], [0.923, 0.444, 9.761], [2.477, 4.132, 6.798], [10.492, 2.224, 7.973], [6.477, 3.022, 13.183], [4.724, 9.92, 10.663], [2.51, 8.952, 9.855], [3.523, 6.86, 13.737], [5.664, 2.043, 7.591], [4.088, 3.887, 6.65], [4.992, 8.235, 8.65], [1.567, 9.892, 10.781], [6.736, 4.058, 6.23], [0.457, 5.318, 10.057], [9.41, 3.754, 6.047], [3.605, 0.426, 23.582], [9.117, 0.487, 21.478], [2.192, 5.683, 24.067], [2.49, 2.187, 21.824], [5.906, 1.99, 18.002], [8.813, 2.184, 25.546], [8.815, 9.18, 25.548], [4.615, 0.024, 17.21], [1.077, 0.433, 23.782], [6.328, 3.934, 23.782], [0.755, 9.184, 25.594], [6.639, 5.502, 19.98], [10.109, 0.432, 25.174], [1.291, 2.223, 18.006], [2.277, 7.455, 20.022], [2.193, 9.183, 24.067], [2.56, 3.985, 19.903], [8.814, 5.684, 25.549], [7.869, 3.809, 19.854], [9.13, 3.878, 21.459], [7.72, 2.207, 21.906], [6.698, 5.665, 18.051], [2.478, 5.625, 21.951], [4.927, 8.946, 21.326], [3.65, 7.419, 21.517], [6.388, 2.152, 20.113], [8.856, 7.427, 23.589], [3.563, 9.18, 25.54], [8.857, 0.428, 23.591], [0.755, 2.184, 25.595], [1.14, 9.267, 20.369], [2.44, 9.223, 21.975], [1.244, 5.516, 20.172], [6.329, 0.435, 23.781], [3.604, 3.93, 23.584], [1.076, 3.933, 23.779], [4.856, 7.433, 25.168], [10.221, 5.794, 21.463], [7.445, 9.184, 24.074], [2.191, 2.184, 24.066], [7.72, 9.237, 21.938], [6.003, 2.183, 25.595], [4.996, 2.216, 21.679], [4.928, 5.946, 21.12], [10.277, 2.174, 21.696], [4.856, 0.432, 25.167], [10.109, 3.932, 25.173], [1.222, 2.116, 20.085], [7.783, 0.501, 19.955], [1.078, 7.432, 23.781], [6.33, 7.434, 23.784], [3.904, 3.95, 21.399], [4.856, 3.932, 25.168], [6.003, 5.682, 25.596], [7.744, 5.602, 21.9], [6.557, 9.364, 20.139], [2.491, 0.331, 19.96], [7.443, 2.184, 24.073], [3.562, 2.181, 25.537], [3.564, 5.684, 25.538], [0.756, 5.682, 25.593], [10.109, 7.432, 25.173], [0.479, 6.041, 18.357], [8.96, 7.464, 21.464], [3.606, 7.428, 23.582], [5.246, 0.457, 19.999], [0.004, 0.416, 19.918], [8.854, 3.931, 23.591], [7.444, 5.684, 24.075], [6.003, 9.185, 25.595], [3.846, 0.45, 21.441], [10.233, 9.147, 21.782], [4.678, 4.524, 17.058], [10.321, 7.238, 18.382], [9.727, 5.991, 15.666], [0.859, 7.738, 15.376], [0.019, 3.833, 19.872], [8.539, 0.73, 15.582], [2.713, 3.774, 13.13], [6.255, 9.035, 18.208], [4.771, 1.346, 17.612], [2.231, 1.841, 17.08], [1.048, 6.217, 13.332], [3.602, 2.11, 17.491], [9.874, 7.8, 17.233], [10.368, 7.122, 16.033], [9.302, 3.92, 17.385], [10.16, 7.897, 19.6], [7.461, 7.447, 20.103], [7.266, 7.416, 16.082], [4.793, 8.268, 16.554], [2.834, 9.289, 15.415], [0.84, 2.209, 13.642], [1.992, 1.368, 15.848], [6.16, 4.963, 15.064], [5.232, 9.266, 17.338], [5.287, 3.897, 19.852], [8.028, 10.09, 15.538], [9.11, 1.873, 15.575]]}, "structure_after_r2SCAN": {"cell_angstrom": [10.5, 10.5, 31.0], "elements": "O O O Si O O Si O O Si Si Si O O Si Si O Si O Si O Si Si Si O O Si O Si O O O Si Si O O Si O O Si O O Si O O O O O O O O O O Si O Si Si O O Si O O O O O O O O Si O O O O Hf Hf O O O O O O O O Hf Hf O O Hf O O O Hf O O O O Hf Hf O O O O Hf O Hf O O O Hf O Hf Hf O O O O O Hf Hf Hf O O O Hf Hf O O Hf O Hf O O O Hf O Hf O O O O Hf O Hf O Ba B O O O B O O B B Ba O O B Ba O O Ba O Ba Ba O O B O O O", "tags": "011011110011110001000010000011011101011110111101000011001110011110001010212112212221211212111111112222111222212212111221122122111222221121122211111111111111111111111111111", "positions_angstrom": [[9.99, 1.163, 5.601], [6.766, 1.376, 11.043], [4.337, 9.098, 13.09], [6.334, 0.602, 7.391], [10.103, 8.275, 9.566], [7.64, 5.369, 12.797], [6.363, 4.589, 13.459], [0.361, 9.272, 11.668], [8.33, 4.993, 8.094], [7.31, 4.896, 9.358], [10.481, 1.668, 9.454], [4.139, 8.537, 9.996], [8.2, 9.625, 10.94], [0.34, 2.805, 10.517], [10.016, 8.405, 7.982], [2.273, 7.023, 7.211], [2.165, 5.665, 6.313], [7.428, 6.622, 11.828], [5.89, 4.426, 8.677], [10.462, 2.546, 6.39], [2.137, 4.033, 8.383], [7.879, 7.685, 6.168], [3.813, 4.17, 11.942], [8.198, 4.75, 6.477], [9.816, 9.944, 7.481], [5.176, 10.099, 6.839], [4.969, 8.501, 7.061], [7.59, 0.715, 6.373], [5.757, 2.129, 12.033], [7.016, 6.218, 10.283], [8.616, 7.689, 7.605], [4.632, 2.942, 11.195], [10.001, 4.187, 10.879], [9.479, 8.647, 11.005], [2.608, 6.528, 8.736], [8.426, 4.098, 10.329], [9.007, 10.452, 6.156], [5.105, 5.05, 12.47], [2.998, 4.953, 10.763], [7.679, 0.438, 10.145], [2.536, 0.139, 11.915], [3.49, 7.952, 6.617], [4.642, 7.494, 12.707], [8.916, 7.358, 11.798], [8.992, 1.238, 9.771], [4.892, 1.031, 12.851], [8.546, 9.016, 5.404], [10.175, 4.286, 12.438], [6.987, 0.029, 8.756], [0.841, 7.789, 7.26], [8.214, 6.169, 5.634], [1.482, 3.083, 6.03], [4.231, 7.387, 11.107], [4.158, 10.336, 12.107], [6.249, 7.796, 6.323], [5.566, 3.624, 7.278], [2.023, 5.192, 9.521], [6.309, 7.529, 12.597], [1.023, 0.466, 9.709], [2.477, 4.132, 6.798], [10.492, 2.224, 7.973], [6.56, 3.002, 13.106], [4.746, 9.928, 10.646], [2.53, 8.914, 9.894], [3.679, 6.821, 13.747], [5.664, 2.043, 7.591], [4.088, 3.887, 6.65], [4.992, 8.235, 8.65], [1.603, 9.913, 10.767], [6.736, 4.058, 6.23], [0.471, 5.315, 10.059], [9.41, 3.754, 6.047], [3.944, 0.496, 23.313], [9.432, 0.55, 21.212], [2.532, 5.753, 23.798], [2.816, 2.262, 21.544], [6.17, 2.09, 17.747], [9.153, 2.254, 25.277], [9.154, 9.25, 25.278], [4.953, 0.095, 16.923], [1.417, 0.503, 23.512], [6.668, 4.004, 23.513], [1.095, 9.254, 25.324], [6.958, 5.569, 19.743], [10.448, 0.502, 24.904], [1.554, 2.306, 17.757], [2.58, 7.518, 19.74], [2.533, 9.253, 23.798], [2.899, 4.072, 19.612], [9.154, 5.754, 25.28], [8.19, 3.872, 19.588], [9.452, 3.947, 21.198], [8.044, 2.276, 21.637], [6.967, 5.726, 17.828], [2.793, 5.691, 21.678], [5.245, 8.993, 21.005], [3.963, 7.486, 21.246], [6.7, 2.213, 19.862], [9.196, 7.497, 23.32], [3.903, 9.251, 25.271], [9.196, 0.498, 23.321], [1.094, 2.254, 25.325], [1.448, 9.324, 20.116], [2.771, 9.287, 21.703], [1.556, 5.578, 19.916], [6.669, 0.505, 23.512], [3.943, 4.0, 23.314], [1.415, 4.003, 23.51], [5.196, 7.503, 24.899], [10.539, 5.875, 21.198], [7.784, 9.254, 23.805], [2.531, 2.254, 23.797], [8.043, 9.322, 21.654], [6.342, 2.253, 25.326], [5.313, 2.267, 21.415], [5.236, 6.019, 20.852], [10.6, 2.235, 21.438], [5.196, 0.502, 24.898], [10.448, 4.002, 24.904], [1.532, 2.174, 19.84], [8.104, 0.576, 19.68], [1.418, 7.502, 23.511], [6.669, 7.504, 23.514], [4.213, 4.011, 21.138], [5.196, 4.003, 24.898], [6.343, 5.753, 25.326], [8.073, 5.667, 21.635], [6.89, 9.429, 19.839], [2.807, 0.384, 19.687], [7.783, 2.254, 23.804], [3.901, 2.251, 25.268], [3.903, 5.754, 25.269], [1.096, 5.752, 25.324], [10.448, 7.502, 24.903], [0.732, 6.107, 18.126], [9.276, 7.539, 21.202], [3.945, 7.499, 23.313], [5.566, 0.517, 19.719], [0.32, 0.474, 19.665], [9.193, 4.001, 23.321], [7.783, 5.754, 23.806], [6.343, 9.255, 25.325], [4.17, 0.498, 21.161], [10.564, 9.211, 21.536], [4.829, 4.576, 17.029], [10.522, 7.273, 18.15], [9.979, 5.888, 15.459], [0.998, 7.734, 15.204], [0.347, 3.898, 19.633], [8.781, 0.615, 15.273], [2.786, 3.786, 13.082], [6.654, 9.155, 17.889], [5.061, 1.407, 17.349], [2.494, 1.861, 16.856], [1.208, 6.15, 13.237], [3.856, 2.122, 17.264], [9.954, 7.733, 17.007], [10.528, 7.064, 15.84], [9.531, 3.884, 17.157], [10.435, 7.99, 19.338], [7.77, 7.511, 19.851], [7.448, 7.362, 15.799], [5.067, 8.309, 16.381], [2.98, 9.258, 15.414], [0.921, 2.154, 13.538], [2.224, 1.324, 15.657], [6.238, 4.93, 14.983], [5.571, 9.344, 17.077], [5.611, 3.963, 19.625], [8.275, 9.982, 15.11], [9.354, 1.755, 15.357]]}, "run_times": ["melt and quench of 2 cells with the learned potential PET-MAD, 64 runs (171 atoms): 2,115 to 7,243 s each on 4 vCPUs (AMD EPYC, Intel Xeon).", "r²SCAN relaxation, 126 runs (171 atoms): 145 to 894 s each on 16 vCPUs (AMD EPYC, Intel Xeon).", "HSE06 single point, 4 runs (171 atoms): 556 to 896 s each on 16 vCPUs (AMD EPYC, Intel Xeon)."]}